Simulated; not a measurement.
{"case": "Fe as an interstitial at the interface of SiO₂ on 4H-SiC(0001)", "method": "The results below are calculated by density functional theory, and not measured. Each follows the name of its functional. The learned potential PET-MAD relaxed 153 starting structures. From its lowest, the roomiest holes, forms found in other regions and displacements of the best, r²SCAN in our DFT code (PAW, 500 eV, Gaussian smearing of 0.1 eV) relaxed 37 to 0.02 eV/Å on a shifted 3×3 k-mesh, and gave the listed sites' values on 6×6. The slab has a dipole correction. Its two ends are held, at the distance that PET-MAD's relaxation or else the clean cell gave, unless r²SCAN's stress across it was over 0.3 GPa and so reset that. HSE06, also in our DFT code, ran on the whole cell at r²SCAN's structures. Its value is its difference from r²SCAN on 3×3, added to r²SCAN's. Taking that on 2×2 instead moves the energies and shifts that are given by up to 0.01 eV. A site has spin only where a moment is given, but HSE06 also allows it on the others that have no wide gap. Nothing has spin–orbit coupling.", "check_against_measurements": "This method failed its check against measurements: at Si/SiO₂, r²SCAN missed six segregation energies from silicon's interior by 0.46 eV (root mean square), binding all five donors and acceptors 0.4 to 0.5 eV too weakly, and HSE06 did no better. Four energies that involve the oxide's interior put the dopant 2.5 to 4.6 eV too high there, and five potential steps missed measured changes in the band offset, mostly at unknown densities of dopant, by 1.06 eV, against 0.64 eV for guessing no change. No measurement tested the offsets themselves, which site is lowest, or any interface but SiO₂ on Si and on SiC.", "numerical_checks": "In 13 cases at insulators, r²SCAN single points in VASP came within 0.06 eV of our DFT code's for one segregation energy each and any shift, and a finer k-mesh moved those by up to 0.03 eV. A longer search found one lower site for that energy, of N by 0.18 eV, and a form of Se in Si that only a dense sheet can take.", "limits": "This is one ordered interface at 0 K, with one dopant atom in each cell. It has no steps, dislocations, vacancies, clusters or second phases, which can dominate a real sample, and nothing tests whether so much of the dopant would dissolve.", "interface": "Calculated figures here are r²SCAN's, unless another method is named. The slab has 24 Å of 4H-SiC(0001), at r²SCAN's lattice constant (a = 3.077 Å), under 14 Å of SiO₂. This is its Si face, with no excess carbon. Its top bilayer is turned against the next, so the outer C plane is on a hexagonal site. The oxide strains that face, and stretches some Si–C bonds to 1.95 Å, against 1.89 in the crystal. The crystal is polar, and the clean slab has no carriers to screen that, so an electron's energy in it rises by 0.20 eV/nm towards the oxide. A dopant's carriers can screen this field, which then adds to its shift. The oxide is one small network of SiO₄ tetrahedra, of about 2.3 g/cm³ on average, which stands in for the glass but repeats with the cell. The middle of its widest cage is about 3.1 Å from the nearest atom. No bond dangles, and hydrogen closes both outer faces. The cell has seven Si atoms that bond both to O and to the semiconductor, with which they are counted. They lie in one plane, and each has one O neighbour. It is from 192 networks that were annealed by switching bonds under a model of springs. Of the denser ones, the learned potential PET-MAD picked and annealed four of low energy, and r²SCAN's energies chose among those. A real interface has many local structures, and this is only one. It was relaxed in r²SCAN with its top free, and its outer atoms at both ends are held from then on. Two dozen coolings of 3 ps with PET-MAD, which began at 700 to 1900 K, reached no lower structure (by more than 0.015 eV, once r²SCAN had relaxed the nearest).", "definitions": "The segregation energy is that of the cell with Fe on the lowest site found at the interface, less that with it on the lowest found in one side's interior, both as an interstitial. It is negative where the dopant prefers the interface, which reaches from about 2.4 Å under the boundary to 3.6 Å over it. The boundary is the height at which 4H-SiC, below, meets SiO₂. The energies in sites count from that lowest site at the interface. Every cell is neutral and has one dopant, so in an interior too the dopants form a sheet. Its carriers can pass to the other side, 1 to 2 nm away, so that reference isn't a bulk crystal's at a set Fermi level. The shift, or potential step, is the rise that the dopant gives to the bands of SiO₂ against those of 4H-SiC, from the electrostatic potential at each side's deep atoms. It wasn't tried in place of Si, C or O, where it may lie lower.", "warnings": ["There is no value at a lower density, so how far the results are from a lone dopant's is untested.", "Some of these results are doubtful; see the notes after them."], "dopant_density_in_1e14_per_cm2": 1.74, "segregation_energy_eV": {"from the interior of 4H-SiC": {"r2SCAN": -2.28, "HSE06": null}, "from the interior of SiO₂": {"r2SCAN": null, "HSE06": null}}, "potential_step_eV": {"r2SCAN": -0.47, "HSE06": null}, "lowest_site_at_the_interface": {"relaxed_in": "r2SCAN", "place": "the interface", "sort": "as an interstitial", "height_over_the_boundary_A": 1.3, "neighbours": "2 O at 1.83 to 2.10 Å and 1 Si at 2.19 Å", "largest_move_of_another_atom_A": 0.9, "moment_muB": {"r2SCAN": 2.0}}, "partition_energy_eV": {"inside SiO₂ less inside 4H-SiC": {"r2SCAN": null, "HSE06": null}}, "sites": [{"relaxed_in": "r2SCAN", "place": "the interior of 4H-SiC", "sort": "as an interstitial", "height_over_the_boundary_A": -14.8, "neighbours": "4 C at 1.85 to 2.05 Å and 6 Si at 2.21 to 2.33 Å", "moment_muB": {"r2SCAN": 2.0}, "counts_as_the_interface": false, "energy_eV": {"r2SCAN": 2.28, "HSE06": null}, "raises_the_upper_ends_levels_against_the_lowers_by_eV": {"r2SCAN": 0.11}}, {"relaxed_in": "r2SCAN", "place": "the interior of 4H-SiC", "sort": "as an interstitial", "height_over_the_boundary_A": -14.6, "neighbours": "4 C at 1.86 to 2.05 Å and 6 Si at 2.23 to 2.32 Å", "moment_muB": {"r2SCAN": 2.0}, "counts_as_the_interface": false, "energy_eV": {"r2SCAN": 2.3}}, {"relaxed_in": "r2SCAN", "place": "the interface", "sort": "as an interstitial", "height_over_the_boundary_A": 1.2, "neighbours": "2 O at 1.83 to 2.20 Å and 1 Si at 2.18 Å", "largest_move_of_another_atom_A": 0.9, "moment_muB": {"r2SCAN": 4.0}, "counts_as_the_interface": true, "energy_eV": {"r2SCAN": 0.4}, "potential_step_eV": {"r2SCAN": -0.75}}, {"relaxed_in": "r2SCAN", "place": "the interface", "sort": "as an interstitial", "height_over_the_boundary_A": 1.2, "neighbours": "2 O at 1.85 to 2.16 Å and 1 Si at 2.29 Å", "largest_move_of_another_atom_A": 1.1, "moment_muB": {"r2SCAN": 4.0}, "counts_as_the_interface": true, "energy_eV": {"r2SCAN": 0.22}, "potential_step_eV": {"r2SCAN": -0.44}}, {"relaxed_in": "r2SCAN", "place": "the interface", "sort": "as an interstitial", "height_over_the_boundary_A": 1.3, "neighbours": "2 O at 1.83 to 2.10 Å and 1 Si at 2.19 Å", "largest_move_of_another_atom_A": 0.9, "moment_muB": {"r2SCAN": 2.0}, "counts_as_the_interface": true, "energy_eV": {"r2SCAN": 0.0, "HSE06": null}, "potential_step_eV": {"r2SCAN": -0.47, "HSE06": null}}, {"relaxed_in": "r2SCAN", "place": "the interface", "sort": "as an interstitial", "height_over_the_boundary_A": 1.4, "neighbours": "3 O at 1.82 to 2.30 Å and 1 Si at 2.30 Å", "largest_move_of_another_atom_A": 1.1, "moment_muB": {"r2SCAN": 4.0}, "counts_as_the_interface": true, "energy_eV": {"r2SCAN": 0.11, "HSE06": null}, "potential_step_eV": {"r2SCAN": -0.7, "HSE06": -0.69}}, {"relaxed_in": "r2SCAN", "place": "the interior of SiO₂", "sort": "as an interstitial", "height_over_the_boundary_A": 9.8, "neighbours": "2 O at 2.46 to 2.93 Å and 2 Si at 3.14 to 3.38 Å", "moment_muB": {"r2SCAN": 4.1}, "counts_as_the_interface": false, "energy_eV": {"r2SCAN": 1.36}, "raises_the_upper_ends_levels_against_the_lowers_by_eV": {"r2SCAN": -1.31}}, {"relaxed_in": "r2SCAN", "place": "the interior of SiO₂", "sort": "as an interstitial", "height_over_the_boundary_A": 10.3, "neighbours": "2 O at 2.68 to 2.86 Å and 3 Si at 3.22 to 3.83 Å", "moment_muB": {"r2SCAN": 4.1}, "counts_as_the_interface": false, "energy_eV": {"r2SCAN": 1.27}, "raises_the_upper_ends_levels_against_the_lowers_by_eV": {"r2SCAN": -1.08}}], "change_in_an_electrons_potential_energy": {"about": "In r²SCAN, with the dopant on that lowest site: the median over the other atoms in slices of 4 Å, against the deep atoms of 4H-SiC.", "height_over_the_boundary_A": [-24, -22, -18, -14, -10, -6, -2, 2, 6, 10, 13], "eV": [-0.01, 0.0, 0.0, 0.0, 0.0, 0.0, -0.07, -0.38, -0.5, -0.46, -0.44]}, "why_null": ["For HSE06's segregation energy from 4H-SiC, HSE06's shift, an energy in sites and a shift in sites: a run gave no sound result.", "For r²SCAN's segregation energy from SiO₂, HSE06's segregation energy from SiO₂, r²SCAN's partition energy and HSE06's partition energy: inside SiO₂ the dopant trades charge with 4H-SiC, so that its energy there is largely that of charging the slab, and depends on its depth."], "structures": {"about": "Cartesian positions in Å, both relaxed in r²SCAN. The doped one has the lowest site at the interface, and began from PET-MAD's relaxed structure. Atoms count from 1.", "cell": [[8.1421, 0.0, 0.0], [-4.0711, 7.0513, 0.0], [0.0, 0.0, 53.0045]], "boundary_z": 31.71, "held_atoms": [127, 128, 129, 130, 131, 132, 133, 134, 135, 136, 137, 138, 139, 140, 141, 142, 143, 144, 145, 146, 147, 152, 155, 157, 167, 168, 169, 184, 185, 192, 200, 204, 209], "clean": ["Si 6.969 1.342 30.853", "Si 3.491 5.376 30.814", "Si 4.032 2.375 30.948", "Si 0.632 6.305 31.010", "Si 1.122 3.301 30.806", "Si 1.724 0.345 30.861", "Si -1.759 4.384 30.957", "C 4.659 4.025 30.287", "C 5.204 0.984 30.384", "C 1.739 4.991 30.256", "C -1.143 6.050 30.363", "C 2.331 2.001 30.229", "C -0.636 3.034 30.238", "C 4.061 7.049 30.206", "Si 4.655 4.021 28.390", "Si 5.217 0.991 28.431", "Si 1.734 5.017 28.373", "Si -1.158 6.041 28.423", "Si 2.328 2.005 28.363", "Si -0.610 3.023 28.366", "Si 4.065 7.046 28.348", "C 6.955 1.336 27.750", "C 3.482 5.356 27.740", "C 4.077 2.340 27.756", "C 0.575 6.373 27.769", "C 1.148 3.343 27.737", "C 1.749 0.322 27.743", "C -1.753 4.376 27.749", "Si 6.964 1.335 25.865", "Si 3.483 5.359 25.859", "Si 4.073 2.342 25.868", "Si 0.574 6.375 25.874", "Si 1.154 3.347 25.859", "Si 1.744 0.324 25.861", "Si -1.752 4.368 25.864", "C 2.317 6.706 25.239", "C 5.812 2.685 25.236", "C 2.902 3.680 25.236", "C 3.487 0.665 25.237", "C -0.006 4.697 25.238", "C 0.572 1.667 25.240", "C -2.916 5.702 25.230", "Si 2.319 6.708 23.346", "Si 5.811 2.682 23.345", "Si 2.903 3.685 23.345", "Si 3.486 0.665 23.345", "Si -0.005 4.697 23.346", "Si 0.575 1.671 23.347", "Si -2.914 5.702 23.342", "C 6.973 1.336 22.711", "C 3.483 5.365 22.710", "C 4.067 2.344 22.709", "C 0.576 6.373 22.709", "C 1.157 3.351 22.713", "C 1.740 0.330 22.710", "C -1.749 4.360 22.709", "Si 6.974 1.337 20.826", "Si 3.484 5.367 20.825", "Si 4.067 2.345 20.825", "Si 0.577 6.374 20.825", "Si 1.158 3.352 20.826", "Si 1.740 0.331 20.825", "Si -1.749 4.360 20.825", "C 4.648 4.024 20.198", "C 5.230 1.002 20.197", "C 1.740 5.031 20.198", "C -1.168 6.039 20.197", "C 2.322 2.009 20.198", "C -0.586 3.016 20.198", "C 4.066 7.046 20.198", "Si 4.649 4.025 18.306", "Si 5.230 1.003 18.306", "Si 1.741 5.032 18.306", "Si -1.167 6.039 18.306", "Si 2.322 2.010 18.306", "Si -0.585 3.017 18.306", "Si 4.067 7.047 18.306", "C 6.975 1.339 17.671", "C 3.486 5.368 17.671", "C 4.067 2.346 17.671", "C 0.578 6.375 17.671", "C 1.159 3.353 17.671", "C 1.741 0.331 17.671", "C -1.748 4.361 17.671", "Si 6.976 1.340 15.786", "Si 3.487 5.369 15.786", "Si 4.068 2.347 15.786", "Si 0.579 6.376 15.786", "Si 1.160 3.354 15.786", "Si 1.742 0.332 15.786", "Si -1.748 4.362 15.786", "C 2.324 6.712 15.158", "C 5.813 2.683 15.159", "C 2.905 3.690 15.159", "C 3.487 0.668 15.159", "C -0.003 4.698 15.158", "C 0.579 1.676 15.158", "C -2.911 5.705 15.159", "Si 2.325 6.714 13.267", "Si 5.814 2.684 13.267", "Si 2.906 3.692 13.267", "Si 3.488 0.670 13.267", "Si -0.002 4.699 13.267", "Si 0.580 1.677 13.267", "Si -2.910 5.706 13.267", "C 6.977 1.341 12.632", "C 3.488 5.370 12.632", "C 4.069 2.348 12.632", "C 0.580 6.378 12.632", "C 1.162 3.356 12.632", "C 1.743 0.334 12.632", "C -1.746 4.363 12.632", "Si 6.978 1.342 10.748", "Si 3.489 5.371 10.748", "Si 4.070 2.349 10.748", "Si 0.581 6.379 10.748", "Si 1.162 3.357 10.748", "Si 1.744 0.335 10.748", "Si -1.746 4.364 10.748", "C 4.652 4.028 10.119", "C 5.233 1.006 10.119", "C 1.744 5.036 10.119", "C -1.164 6.043 10.119", "C 2.326 2.014 10.119", "C -0.582 3.021 10.119", "C 4.070 7.050 10.119", "Si 4.653 4.029 8.230", "Si 5.234 1.007 8.230", "Si 1.745 5.037 8.230", "Si -1.163 6.044 8.230", "Si 2.326 2.015 8.230", "Si -0.582 3.022 8.230", "Si 0.000 0.000 8.230", "C 6.979 1.343 7.600", "C 3.489 5.372 7.600", "C 4.071 2.350 7.600", "C 0.582 6.380 7.600", "C 1.163 3.358 7.600", "C 1.745 0.336 7.600", "C -1.745 4.365 7.600", "H 6.979 1.343 6.500", "H 3.489 5.372 6.500", "H 4.071 2.350 6.500", "H 0.582 6.380 6.500", "H 1.163 3.358 6.500", "H 1.745 0.336 6.500", "H -1.745 4.365 6.500", "Si 2.563 0.728 38.638", "Si -1.927 4.699 34.192", "Si -1.188 3.222 40.634", "Si 5.130 0.750 40.092", "Si 1.075 5.121 44.798", "Si -3.069 6.797 43.094", "Si 3.057 0.269 35.656", "Si 4.075 5.127 45.480", "Si 0.881 3.168 38.466", "Si 5.266 2.321 45.052", "Si 4.109 0.319 43.062", "Si -0.133 2.640 43.527", "Si 6.067 0.109 36.012", "Si -0.469 2.518 35.672", "Si 2.620 5.672 38.613", "Si 2.238 5.508 33.497", "Si -2.927 5.690 40.315", "Si 0.506 1.630 33.084", "Si 3.608 3.040 34.085", "H 4.682 5.982 46.504", "H -0.033 5.369 45.731", "H 5.570 1.345 46.106", "O -1.750 6.455 39.523", "O 4.087 1.193 38.930", "O -1.762 4.517 32.585", "O 0.964 3.048 32.415", "O -1.464 6.823 43.211", "O 4.400 0.659 41.521", "O -0.224 3.769 39.466", "O 3.928 2.509 32.571", "O 2.598 6.550 34.653", "O 0.910 6.026 32.643", "O -2.345 4.309 40.908", "O 1.534 0.516 32.488", "O 0.241 2.743 37.068", "O 2.285 0.479 37.065", "O -1.512 2.813 44.337", "O 4.529 5.576 43.989", "O 0.378 1.120 43.651", "O 2.001 4.269 38.153", "O 3.469 5.469 32.439", "O -3.492 6.573 41.548", "O -0.336 3.011 41.977", "O 0.444 6.744 36.070", "O 4.530 3.593 45.716", "O -1.804 6.224 34.747", "O 2.324 4.043 34.214", "O -0.728 3.915 34.934", "O 4.848 3.941 34.616", "O 3.303 1.703 34.938", "O 1.051 6.228 43.601", "O 7.148 1.357 32.490", "O 2.467 5.239 45.605", "O 0.491 1.647 34.682", "O 6.319 1.827 40.148", "O 2.778 6.615 37.312", "O 4.284 1.660 43.942", "O 1.674 6.361 39.721", "O 1.541 1.866 39.154", "O 4.055 5.384 39.257", "O 6.295 1.707 35.925", "O 0.965 3.634 44.163"], "doped": ["Si 6.928 1.398 30.708", "Si 3.392 5.430 30.797", "Si 4.007 2.394 30.736", "Si 0.479 6.503 30.796", "Si 1.076 3.377 30.704", "Si 1.677 0.380 30.668", "Si -1.793 4.446 30.794", "C 4.585 4.094 30.205", "C 5.195 1.105 30.101", "C 1.649 5.088 30.192", "C -1.250 6.093 30.103", "C 2.278 2.065 30.085", "C -0.669 3.089 30.109", "C 3.992 7.088 30.105", "Si 4.591 4.084 28.266", "Si 5.182 1.070 28.221", "Si 1.671 5.089 28.268", "Si -1.229 6.093 28.224", "Si 2.273 2.067 28.208", "Si -0.656 3.078 28.224", "Si 4.003 7.093 28.221", "C 6.924 1.393 27.583", "C 3.420 5.413 27.615", "C 4.016 2.411 27.593", "C 0.522 6.433 27.609", "C 1.097 3.413 27.603", "C 1.681 0.386 27.587", "C -1.816 4.416 27.595", "Si 6.927 1.388 25.704", "Si 3.430 5.412 25.721", "Si 4.019 2.401 25.709", "Si 0.528 6.425 25.719", "Si 1.105 3.407 25.714", "Si 1.688 0.382 25.707", "Si -1.807 4.410 25.711", "C 2.273 6.757 25.087", "C 5.763 2.730 25.079", "C 2.851 3.738 25.084", "C 3.438 0.717 25.088", "C -0.058 4.748 25.088", "C 0.529 1.726 25.080", "C -2.968 5.752 25.085", "Si 2.279 6.753 23.194", "Si 5.768 2.725 23.190", "Si 2.859 3.733 23.192", "Si 3.443 0.711 23.194", "Si -0.049 4.741 23.194", "Si 0.535 1.719 23.191", "Si -2.958 5.747 23.193", "C 6.932 1.380 22.558", "C 3.442 5.410 22.557", "C 4.024 2.389 22.558", "C 0.535 6.418 22.559", "C 1.116 3.397 22.557", "C 1.699 0.373 22.559", "C -1.792 4.404 22.558", "Si 6.939 1.375 20.672", "Si 3.449 5.405 20.672", "Si 4.030 2.383 20.672", "Si 0.541 6.412 20.673", "Si 1.123 3.391 20.672", "Si 1.705 0.368 20.673", "Si -1.785 4.398 20.672", "C 4.613 4.061 20.045", "C 5.195 1.039 20.045", "C 1.705 5.069 20.044", "C -1.202 6.076 20.045", "C 2.287 2.046 20.045", "C -0.621 3.054 20.045", "C 4.032 7.083 20.045", "Si 4.620 4.055 18.153", "Si 5.202 1.033 18.153", "Si 1.712 5.063 18.153", "Si -1.196 6.070 18.153", "Si 2.294 2.041 18.153", "Si -0.614 3.048 18.153", "Si 4.039 7.077 18.153", "C 6.948 1.368 17.518", "C 3.458 5.398 17.518", "C 4.040 2.376 17.518", "C 0.550 6.405 17.518", "C 1.132 3.383 17.518", "C 1.714 0.361 17.518", "C -1.776 4.390 17.518", "Si 6.954 1.363 15.633", "Si 3.465 5.392 15.633", "Si 4.046 2.370 15.633", "Si 0.557 6.400 15.633", "Si 1.138 3.378 15.633", "Si 1.720 0.356 15.633", "Si -1.769 4.385 15.633", "C 2.303 6.735 15.005", "C 5.792 2.705 15.005", "C 2.884 3.713 15.005", "C 3.466 0.691 15.005", "C -0.024 4.720 15.005", "C 0.558 1.698 15.005", "C -2.931 5.727 15.005", "Si 2.310 6.729 13.113", "Si 5.799 2.700 13.113", "Si 2.891 3.707 13.113", "Si 3.473 0.685 13.113", "Si -0.017 4.714 13.113", "Si 0.565 1.692 13.113", "Si -2.925 5.722 13.113", "C 6.963 1.356 12.478", "C 3.474 5.385 12.478", "C 4.056 2.363 12.478", "C 0.566 6.392 12.478", "C 1.148 3.370 12.478", "C 1.729 0.348 12.478", "C -1.760 4.378 12.478", "Si 6.970 1.350 10.593", "Si 3.480 5.380 10.593", "Si 4.062 2.358 10.593", "Si 0.573 6.387 10.593", "Si 1.154 3.365 10.593", "Si 1.736 0.343 10.593", "Si -1.754 4.372 10.593", "C 4.645 4.036 9.964", "C 5.226 1.014 9.964", "C 1.737 5.043 9.964", "C -1.171 6.050 9.964", "C 2.318 2.021 9.964", "C -0.590 3.028 9.964", "C 4.063 7.058 9.964", "Si 4.653 4.029 8.075", "Si 5.234 1.007 8.075", "Si 1.745 5.037 8.075", "Si -1.163 6.044 8.075", "Si 2.326 2.015 8.075", "Si -0.582 3.022 8.075", "Si 0.000 0.000 8.075", "C 6.979 1.343 7.446", "C 3.489 5.372 7.446", "C 4.071 2.350 7.446", "C 0.582 6.380 7.446", "C 1.163 3.358 7.446", "C 1.745 0.336 7.446", "C -1.745 4.365 7.446", "H 6.979 1.343 6.346", "H 3.489 5.372 6.346", "H 4.071 2.350 6.346", "H 0.582 6.380 6.346", "H 1.163 3.358 6.346", "H 1.745 0.336 6.346", "H -1.745 4.365 6.346", "Si 2.609 0.630 38.569", "Si -1.739 4.557 34.053", "Si -1.154 3.138 40.651", "Si 5.101 0.659 40.165", "Si 1.075 5.121 44.798", "Si -3.038 6.799 43.129", "Si 3.289 0.029 35.656", "Si 4.075 5.127 45.480", "Si 0.899 3.074 38.397", "Si 5.266 2.321 45.052", "Si 4.095 0.300 43.102", "Si -0.122 2.625 43.537", "Si 6.292 -0.118 36.139", "Si -0.330 2.329 35.562", "Si 2.621 5.582 38.785", "Si 2.380 5.245 33.752", "Si -2.884 5.622 40.353", "Si 0.540 1.603 32.941", "Si 3.828 2.795 33.995", "H 4.682 5.982 46.504", "H -0.033 5.369 45.731", "H 5.570 1.345 46.106", "O -1.816 6.337 39.379", "O 4.130 1.049 38.928", "O -1.692 4.555 32.435", "O 0.991 3.040 32.313", "O -1.451 6.790 43.362", "O 4.261 0.605 41.534", "O -0.264 3.583 39.384", "O 4.017 2.237 32.430", "O 2.996 6.115 34.986", "O 0.884 5.682 33.489", "O -2.216 4.301 40.983", "O 1.580 0.492 32.326", "O 0.364 2.644 36.956", "O 2.438 0.430 36.968", "O -1.512 2.813 44.337", "O 4.529 5.576 43.989", "O 0.384 1.106 43.692", "O 1.955 4.259 38.171", "O 3.364 5.397 32.443", "O -3.358 6.600 41.554", "O -0.251 2.941 41.963", "O 0.646 6.540 36.197", "O 4.531 3.593 45.716", "O -1.636 6.037 34.744", "O 2.527 3.686 34.250", "O -0.601 3.695 34.782", "O 5.054 3.727 34.438", "O 3.661 1.350 34.742", "O 1.078 6.231 43.602", "O 7.155 1.369 32.368", "O 2.467 5.239 45.605", "O 0.621 1.487 34.541", "O 6.264 1.755 40.273", "O 2.890 6.626 37.580", "O 4.284 1.660 43.942", "O 1.669 6.254 39.901", "O 1.607 1.789 39.068", "O 4.002 5.162 39.473", "O 6.469 1.467 35.841", "O 0.965 3.634 44.163", "Fe 0.181 7.246 32.839"]}, "notes_on_the_results": {"warnings": ["The bands still bend where they're read, so that r²SCAN's shift changes by 0.09 eV across those layers."]}, "run_times": ["r²SCAN relaxation in our DFT code, 72 runs (209 to 210 atoms): 86 to 2,807 s each on 16 vCPUs (AMD EPYC, Intel Xeon).", "search of the dopant's sites with the learned potential PET-MAD (209 atoms): 1,026 s on 16 vCPUs (AMD EPYC).", "r²SCAN single point in our DFT code, 8 runs (210 atoms): 494 to 930 s each on 32 vCPUs (AMD EPYC).", "r²SCAN single point in our DFT code, 9 runs (209 to 210 atoms): 41 to 423 s each on 16 vCPUs (AMD EPYC).", "HSE06 single point in our DFT code, 3 runs (209 to 210 atoms): 190 to 306 s each on 32 vCPUs (AMD EPYC).", "run in our DFT code that needed a larger machine, 2 runs (210 atoms): 773 to 1,501 s each on 60 vCPUs (Intel Xeon).", "HSE06 single point in our DFT code (209 atoms): 134 s on 16 vCPUs (AMD EPYC).", "run in our DFT code that needed a larger machine (210 atoms): 969 s on 32 vCPUs (AMD EPYC).", "HSE06 single point in our DFT code, 3 runs (210 atoms): 407 to 761 s each on 60 vCPUs (Intel Xeon).", "r²SCAN band edges of a bulk crystal in our DFT code, 2 runs (8 atoms): 5 to 8 s each on 16 vCPUs (AMD EPYC).", "HSE06 band edges of a bulk crystal in our DFT code (8 atoms): 15 s on 16 vCPUs (AMD EPYC)."]}